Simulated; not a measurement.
{"formula": "Cu2BeSnS4", "space_group": "I-42m", "property": "relaxed structure and formation energy", "method": {"name": "r²SCAN", "program": "dft", "known_error": "On compounds other than oxides and halides in our tests, it missed measured formation enthalpies by 0.06 eV per atom and volumes by 1.6% on average. Its competing phases and elements may have used one too. Put on one zero, their energies agreed within 0.13 meV per atom in nine of ten, but about one magnetic run in fifty ended in another state."}, "notes": ["A learned potential took the relaxation's first steps, and DFT finished it. No distortion of lower symmetry was looked for, except any that an order of spins or orbitals brings, so the crystal may be unstable against one.", "The values with spin–orbit coupling rest on a further run, with no atom moved. All the others leave it out.", "The hull is built from a list of measured and predicted phases of these elements, in the same method. Most of those were relaxed by a learned potential and then loosely by DFT, which in a few left the potential's cell as it was.", "In our tests the cohesive energies of 22 transition metals missed by 0.4 eV per atom on average, and a compound carries its elements' errors in proportion.", "The formation energy is relative to fcc Cu, hcp Be, grey Sn and orthorhombic S₈.", "Our list of phases has no other structure of this formula, so none was compared.", "r²SCAN puts Cu's and Ag's filled d levels too high, so such a compound's gap is typically 0.6 to 1.1 eV too narrow, and can close."], "caution": "Some of these results are doubtful; see the notes after them.", "structure": {"cell": {"a": 5.23, "c": 10.712}, "sites": [["Cu", "4d", 0, 0.5, 0.25], ["Be", "2a", 0, 0, 0], ["Sn", "2b", 0, 0, 0.5], ["S", "8i", 0.2243, 0.2243, 0.1255]], "relaxed_in": "r²SCAN", "before_relaxation": {"source": "a calculated one, made by putting other elements into a structure from the Materials Project or the Crystallography Open Database and relaxing it with the learned potential PET-OMat", "space_group": "I-42m", "cell": {"a": 5.297, "c": 10.653}, "sites": [["Cu", "4d", 0, 0.5, 0.25], ["Be", "2a", 0, 0, 0], ["Sn", "2b", 0, 0, 0.5], ["S", "8i", 0.2225, 0.2225, 0.1261]]}}, "values": {"formation_energy_eV_per_atom": -0.611, "energy_above_hull_meV_per_atom": 26, "cohesive_energy_eV_per_atom": 3.94, "band_gap_eV": 0.34, "gap_is_direct": true, "least_direct_gap_eV": 0.34, "density_g_per_cm3": 4.34, "volume_Å3_per_atom": 18.31, "magnetic_order": "none", "formation_energy_with_spin_orbit_eV_per_atom": -0.609, "band_gap_with_spin_orbit_eV": 0.33, "least_direct_gap_with_spin_orbit_eV": 0.33, "dimensions_of_bonding": 3, "is_polar": false, "nearest_neighbours_Å": {"Be–S": 2.13, "Cu–S": 2.29, "Sn–S": 2.44}, "neighbours": {"Cu": "4 S at 2.29 Å [CuS₄ tetrahedron]", "Be": "4 S at 2.13 Å [BeS₄ tetrahedron, angles 102 to 113°]", "Sn": "4 S at 2.44 Å [SnS₄ tetrahedron]", "S": "1 Be at 2.13 Å, 2 Cu at 2.29 Å and 1 Sn at 2.44 Å"}, "shortest_distances_of_other_pairs_Å": {"Cu–Cu": 3.7, "Be–Sn": 3.7, "Cu–Be": 3.74, "Cu–Sn": 3.74}, "lowest_mixture_of_other_formulas": [{"formula": "Cu3SnS4", "space_group": "I-42m", "share_of_atoms": 0.667, "formation_energy_eV_per_atom": -0.435, "structure_is_from": "Alexandria"}, {"formula": "BeS", "space_group": "F-43m", "share_of_atoms": 0.25, "formation_energy_eV_per_atom": -1.222, "structure_is_from": "the Materials Project"}, {"formula": "SnS", "space_group": "Pnma", "share_of_atoms": 0.083, "formation_energy_eV_per_atom": -0.488, "structure_is_from": "the Materials Project"}], "energy_above_that_mixture_meV_per_atom": 26}, "notes_on_the_results": {"notes": ["With a gap as narrow as this crystal's, r²SCAN can put the wrong valley lowest, as it does in Ge.", "Through its 4 S, Cu shares corners with 4 Cu (Cu–S–Cu 108°), 4 Be and 4 Sn. Through its 4 S, Be shares corners with 8 Cu and 4 Sn. Through its 4 S, Sn shares corners with 8 Cu and 4 Be.", "No moments survive from a start with parallel spins.", "The band gap is direct, at Γ.", "Spin–orbit coupling changes the gap by at most a third, and on average narrows the direct gaps by under a third of the least one, so the bands are taken not to be inverted by it."]}, "run_times": {"relaxation_and_ground_state": ["The learned potential PET-MAD, first guess at the structure, which DFT may not use (8 atoms): 11 s on 4 vCPUs (AMD EPYC).", "r²SCAN single point, 6 runs (8 atoms): from 6 s (75 k-points, spin-polarised, light settings) to 14 s (75 k-points, spin-polarised) on 4 vCPUs, summing to 48 s.", "r²SCAN relaxation (8 atoms, 147 k-points, 4 steps): 5 s on 16 vCPUs (AMD EPYC).", "r²SCAN single point with band energies (8 atoms, 147 k-points, bands at 90 k-points): 7 s on 16 vCPUs (Intel Xeon).", "r²SCAN single point with band energies, 2 runs (8 atoms, 147 k-points, bands at 3 k-points): 7 to 8 s each on 4 vCPUs (Intel Xeon 6975P-C).", "r²SCAN+SOC single point with band energies, 2 runs (8 atoms, 75 k-points): 13 s (bands at 9 k-points) and 59 s (with a search for the band edges over many further k-points) on 4 vCPUs.", "Together these used 13 vCPU-minutes."]}}